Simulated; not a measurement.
{"formula": "Ag6Al5", "space_group": "Cm", "property": "relaxed structure and formation energy", "method": {"name": "r²SCAN", "program": "dft", "known_error": "On alloys and other crystals with few anions or none in our tests, it missed measured formation enthalpies by 0.05 eV per atom and volumes by 1.5% on average. Its competing phases and elements may have used one too. Put on one zero, their energies agreed within 0.13 meV per atom in nine of ten, but about one magnetic run in fifty ended in another state."}, "notes": ["A learned potential took the relaxation's first steps, and DFT finished it. No distortion of lower symmetry was looked for, except any that an order of spins or orbitals brings, so the crystal may be unstable against one.", "The hull is built from a list of measured and predicted phases of these elements, in the same method. Most of those were relaxed by a learned potential and then loosely by DFT, which in a few left the potential's cell as it was.", "In our tests the cohesive energies of 22 transition metals missed by 0.4 eV per atom on average, and a compound carries its elements' errors in proportion.", "The states at the Fermi level are averaged over about 0.1 eV.", "A label such as Ag1 counts that element's sites, in the structure's order.", "The formation energy is relative to fcc Ag and fcc Al.", "Our list of phases has no other structure of this formula, so none was compared."], "values": {"formation_energy_eV_per_atom": -0.011, "energy_above_hull_meV_per_atom": 36, "cohesive_energy_eV_per_atom": 3.21, "band_gap_eV": 0.0, "states_at_fermi_level_per_eV_per_atom": 0.32, "unenhanced_sommerfeld_coefficient_mJ_per_K2_per_mol_of_atoms": 0.75, "density_g_per_cm3": 7.16, "volume_Å3_per_atom": 16.49, "magnetic_order": "none", "dimensions_of_bonding": 3, "is_polar": true, "nearest_neighbours_Å": {"Ag–Al": 2.71}, "neighbours": {"Ag1": "6 Al (2 at 2.79, 2 at 2.84 and 2 at 2.87 Å) and 6 Ag at 2.82 to 2.95 Å [cuboctahedron]", "Ag2": "8 Al at 2.78 to 2.87 Å and 4 Ag (2 at 2.91 and 2 at 2.94 Å) [cuboctahedron]", "Ag3": "4 Al (2 at 2.79 and 2 at 2.84 Å) and 8 Ag at 2.82 to 2.95 Å [cuboctahedron]", "Ag4": "3 Al (2 at 2.72 and 1 at 2.79 Å) and 9 Ag (3 at 2.91, 4 at 2.95 and 2 at 2.96 Å) [cuboctahedron]", "Ag5": "4 Al (2 at 2.71, 1 at 2.79 and 1 at 2.83 Å) and 8 Ag at 2.89 to 2.95 Å [cuboctahedron]", "Ag6": "5 Al (3 at 2.75 and 2 at 2.84 Å) and 7 Ag at 2.86 to 2.96 Å [cuboctahedron]", "Al1": "5 Ag (2 at 2.71, 2 at 2.75 and 1 at 2.87 Å) and 7 Al (1 at 2.79, 2 at 2.90 and 4 at 2.91 Å) [cuboctahedron]", "Al2": "6 Ag (2 at 2.79, 2 at 2.82 and 2 at 2.84 Å) and 6 Al (1 at 2.79, 2 at 2.81 and 3 at 2.91 Å) [cuboctahedron]", "Al3": "8 Ag at 2.79 to 2.87 Å and 4 Al at 2.91 Å [cuboctahedron]", "Al4": "7 Ag at 2.75 to 2.84 Å and 5 Al (2 at 2.90 and 3 at 2.91 Å) [cuboctahedron]", "Al5": "4 Ag (2 at 2.72, 1 at 2.78 and 1 at 2.79 Å) and 8 Al (2 at 2.81 and 6 at 2.91 Å) [cuboctahedron]"}, "lowest_mixture_of_other_formulas": [{"formula": "AgAl", "space_group": "Pmmn", "share_of_atoms": 0.818, "formation_energy_eV_per_atom": -0.043, "structure_is_from": "Alexandria"}, {"formula": "Ag3Al", "space_group": "R3", "share_of_atoms": 0.182, "formation_energy_eV_per_atom": -0.064, "structure_is_from": "the Materials Project"}], "energy_above_that_mixture_meV_per_atom": 36}, "structure": {"cell": {"a": 14.839, "b": 2.909, "c": 8.408, "beta": 91.64}, "sites": [["Ag", "2a", 0, 0, 0], ["Ag", "2a", 0.0843, 0, 0.4357], ["Ag", "2a", 0.1793, 0, 0.898], ["Ag", "2a", 0.3659, 0, 0.8011], ["Ag", "2a", 0.7259, 0, 0.6146], ["Ag", "2a", 0.816, 0, 0.0927], ["Al", "2a", 0.2709, 0, 0.3568], ["Al", "2a", 0.4501, 0, 0.2662], ["Al", "2a", 0.5466, 0, 0.7195], ["Al", "2a", 0.6367, 0, 0.1687], ["Al", "2a", 0.9082, 0, 0.5397]], "relaxed_in": "r²SCAN", "before_relaxation": {"source": "a calculated one from the Alexandria database", "space_group": "Cm", "cell": {"a": 14.961, "b": 2.97, "c": 8.448, "beta": 91.71}, "sites": [["Ag", "2a", 0, 0, 0], ["Ag", "2a", 0.0835, 0, 0.4329], ["Ag", "2a", 0.1796, 0, 0.8975], ["Ag", "2a", 0.3667, 0, 0.7986], ["Ag", "2a", 0.7258, 0, 0.6122], ["Ag", "2a", 0.8157, 0, 0.0933], ["Al", "2a", 0.2691, 0, 0.3549], ["Al", "2a", 0.4499, 0, 0.2647], ["Al", "2a", 0.5473, 0, 0.7205], ["Al", "2a", 0.6364, 0, 0.1671], ["Al", "2a", 0.9073, 0, 0.5373]]}}, "notes_on_the_results": {"notes": ["The relaxed crystal is itself among the listed phases, one from Alexandria.", "No lower state came from starting with parallel spins."]}, "run_times": {"relaxation_and_ground_state": ["The learned potential PET-MAD, first guess at the structure, which DFT may not use (11 atoms): 16 s on 4 vCPUs (AMD EPYC).", "r²SCAN single point, 2 runs (11 atoms): 16 s (192 k-points, light settings) and 18 s (60 k-points, spin-polarised) on 4 vCPUs (AMD EPYC).", "r²SCAN single point, 3 runs (11 atoms): from 10 s to 14 s (both of those: 192 k-points, spin-polarised, light settings) on 16 vCPUs (AMD EPYC), summing to 36 s.", "r²SCAN relaxation, 2 runs (11 atoms): 18 s (240 k-points, 5 steps) and 31 s (480 k-points, 4 steps) on 16 vCPUs (AMD EPYC).", "r²SCAN single point with band energies (11 atoms, 240 k-points, bands at 366 k-points): 17 s on 16 vCPUs (AMD EPYC).", "Together these used 31 vCPU-minutes."]}}